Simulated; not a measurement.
{"material": "amorphous SiO₂/largely crystalline HfO₂ with an oxide layer of 50% Ga and 50% Gd", "family": "dipole layers between amorphous silica and largely crystalline hafnia", "design": {"dopant": "Ga", "codopant": "Gd", "share": 50}, "added_cations_1e14_per_cm2": {"Ga": 3.63, "Gd": 3.63}, "method": "Learned potentials made this structure. NEP89 quenched the two films, and PET-MAD relaxed them, and then, with every mass set to 25 u, melted the middle of the stack at 5000 K, held it at 3200 K for 4.5 ps, cooled it to 1400 K in 9 ps and then to 100 K, and relaxed it. r²SCAN in VASP at 420 eV (PAW, Γ point, dipole correction) then relaxed it for up to 12 steps, towards 0.12 eV/Å. Atoms tagged 0 stayed where the potentials put them, and those tagged 2 moved as one body. A threshold shift is the vacuum step of a blank, which is the same stack with a layer of HfO₂, less this stack's. The learned potential is poor for open 4f shells, so it melted Y in place of Gd, and only the DFT relaxation tells the two apart. There Gd is trivalent, with its 4f electrons held in the core, so their levels are left out of the gap. Our DFT code has no PAW file of Eu, Gd or Yb with 4f in the core, so VASP calculated these cells. The undoped ones are our DFT code's.", "check_against_measurements": "This method missed its check: for six elements, differences between mean shifts were 0.32 V off, where 0.25 was allowed and predicting no change gives 0.44. That supports a large change's direction, and not its size. The other quantities are unchecked. No measured shift was compared for Ga. Measured with Gd alone, in other stacks: about −0.35 V from a cap of unknown dose, though +0.11 V without the gate's silicon overlayer (Caraveo-Frescas et al., Applied Physics Letters, 2012).", "limits": "There is no silicon channel, gate metal or fixed charge, and the layer was put at the interface by hand. The potentials have no explicit long-range electrostatics. PET-MAD's energies favour large dipoles more than r²SCAN's do, so it probably exaggerates differences between layers. The slab's free faces can set its gap. The melt's height is fixed by an assumed volume for each oxide, which the added thickness mostly repeats.", "note": "This is one small glass. Its step scatters from glass to glass by 0.6 to 1.2 V, depending on the layer, so only the mean of many is a prediction. A state's shares are of its weight inside VASP's PAW spheres, and another division would give other shares.", "zero_of_the_shifts": "The blank only adds HfO₂ to HfO₂, which should shift nothing, yet its vacuum step lies 0.26 ± 0.05 V from that of the stack with no layer, for an unknown cause. So the zero of these shifts is unsure by about that much, and those from the blank were mostly more negative than the measured ones. This layer's mean shift is negative from the blank and positive from the stack with no layer, so the calculation doesn't show which way it moves a threshold.", "threshold_shift_of_all_cells_V": {"mean": -0.247, "standard_error": 0.072, "cells": 127, "mean_from_the_stack_with_no_layer": 0.017}, "r2SCAN": {"vacuum_step_hafnia_less_silica_eV": -0.96, "slab_gap_eV": 3.325, "highest_filled_state_shares": {"O": 0.45, "Si": 0.0, "Hf": 0.05, "Ga": 0.49, "Gd": 0.01}, "lowest_empty_state_shares": {"O": 0.93, "Si": 0.07, "Hf": 0.0, "Ga": 0.0, "Gd": 0.0}, "threshold_shift_V": -0.735, "largest_force_left_eV_per_angstrom": 0.506, "dopants": {"Ga": {"effective_coordination_number": 3.87, "oxygen_bond_angstrom": 1.96, "share_of_its_oxygens_on_Si": 0.08, "share_of_its_oxygens_on_Hf": 0.67}, "Gd": {"effective_coordination_number": 4.67, "oxygen_bond_angstrom": 2.251, "share_of_its_oxygens_on_Si": 0.19, "share_of_its_oxygens_on_Hf": 0.69}}, "Si_O_Si_bridges": 45, "oxygens_on_one_Si": 6, "O_O_bonds": 1}, "structure_from_the_learned_potentials": {"cell_angstrom": [10.5, 10.5, 29.0], "elements": "O O O O O Si Si O O O O O O O Si O O Si O O O Si Si Si Si O O Si O O O Si O Si O O O O O O O Si O O O Si O Si O O Si Si O O Si O Si O O Si Si O O O Si O Si O O Si O Si O O O O Hf Hf O Hf Hf O O O O O O O O Hf O O Hf Hf O Hf O Hf Hf O O O Hf O Hf Hf O Hf O Hf O O O O Hf O Hf Hf O Hf O Hf O Hf O O O O O O O O O O O O O O O Hf Hf Hf O O O O Ga Ga Ga O O Gd O O O O O O Gd Ga O O Gd Gd", "tags": "00010000110000011110000101110100111110010010011010111110110100111001111021121221221111122221212221111121122211212212122211121112221211222121211211111111111111111111", "positions_angstrom": [[8.595, 2.858, 5.238], [7.49, 2.323, 7.548], [4.572, 2.184, 7.832], [4.937, 6.473, 11.687], [8.938, 7.068, 8.489], [7.246, 3.088, 6.139], [4.482, 1.883, 6.243], [7.182, 4.684, 6.421], [9.048, 4.047, 12.132], [4.96, 0.123, 9.278], [0.291, 10.341, 7.902], [3.583, 8.041, 5.786], [9.866, 8.601, 6.196], [5.073, 6.066, 6.35], [10.054, 2.414, 5.84], [0.854, 5.842, 9.423], [5.127, 8.773, 12.857], [5.216, 1.707, 9.257], [4.415, 2.559, 10.337], [5.875, 2.416, 5.559], [7.478, 7.368, 6.387], [3.532, 6.531, 6.39], [8.811, 2.454, 8.47], [4.536, 10.367, 13.058], [6.568, 6.095, 6.924], [8.804, 3.734, 9.458], [2.432, 0.173, 10.113], [5.031, 5.358, 12.844], [2.935, 6.519, 7.91], [4.094, 4.094, 12.448], [10.207, 0.818, 5.502], [3.209, 9.513, 6.373], [4.582, 5.934, 14.279], [9.733, 10.094, 11.696], [9.892, 8.976, 12.828], [0.458, 0.658, 11.842], [9.104, 1.168, 9.384], [2.65, 5.409, 5.576], [6.499, 6.269, 8.545], [6.702, 1.777, 10.014], [4.184, 0.282, 5.998], [2.167, 3.931, 6.117], [3.12, 4.756, 10.11], [8.343, 9.506, 8.015], [10.048, 2.59, 7.45], [7.624, 6.899, 9.554], [6.618, 4.968, 12.911], [9.527, 10.202, 8.912], [8.3, 5.966, 10.668], [0.786, 3.398, 5.414], [5.281, 7.988, 11.301], [2.022, 0.874, 11.521], [9.841, 9.366, 10.249], [4.054, 8.561, 10.422], [3.396, 3.51, 11.098], [2.064, 4.099, 7.751], [3.602, 9.772, 9.434], [2.203, 2.496, 11.532], [1.741, 9.798, 5.778], [9.304, 4.7, 10.645], [8.673, 8.107, 7.22], [3.147, 9.31, 7.976], [0.436, 5.015, 10.587], [5.588, 0.551, 12.046], [6.961, 1.241, 11.527], [3.262, 2.797, 5.712], [2.335, 5.307, 8.822], [6.72, 7.992, 10.488], [7.051, 2.392, 12.688], [7.751, 3.822, 13.079], [8.245, 0.299, 11.775], [0.245, 10.005, 6.312], [4.02, 2.66, 23.696], [5.137, 2.59, 20.017], [5.21, 0.876, 18.007], [1.579, 2.659, 23.756], [9.203, 1.004, 19.684], [2.728, 4.408, 23.331], [9.228, 7.908, 21.742], [1.212, 9.623, 18.39], [0.14, 6.158, 22.232], [9.269, 9.664, 23.692], [5.096, 6.163, 20.044], [2.569, 6.114, 19.818], [2.54, 4.731, 17.634], [5.128, 9.68, 19.994], [6.363, 9.656, 16.158], [9.268, 2.663, 23.694], [6.827, 2.661, 23.749], [2.727, 0.908, 23.33], [6.508, 0.911, 21.931], [7.886, 6.153, 19.832], [7.974, 4.41, 23.323], [3.694, 4.419, 19.643], [1.578, 9.657, 23.755], [0.141, 2.66, 22.226], [9.231, 0.917, 21.738], [1.546, 2.716, 17.538], [3.822, 0.892, 19.608], [7.93, 9.819, 19.396], [5.163, 4.387, 18.211], [7.776, 7.784, 17.841], [2.727, 7.907, 23.332], [8.046, 3.576, 14.637], [1.098, 6.171, 18.309], [5.389, 6.161, 22.222], [6.504, 4.411, 21.932], [7.975, 7.91, 23.324], [6.082, 6.026, 16.391], [6.43, 2.684, 18.264], [3.98, 0.911, 21.744], [10.362, 7.988, 18.28], [6.828, 6.161, 23.747], [4.021, 9.663, 23.701], [8.941, 7.926, 19.7], [3.979, 7.914, 21.745], [3.725, 7.879, 19.621], [7.977, 0.911, 23.322], [1.256, 0.91, 21.94], [0.143, 9.658, 22.225], [2.336, 7.901, 18.012], [9.113, 4.328, 19.667], [2.644, 2.637, 19.342], [5.39, 2.66, 22.223], [7.772, 4.391, 17.94], [10.38, 6.125, 20.011], [0.072, 0.919, 18.11], [1.254, 4.411, 21.945], [1.58, 6.158, 23.762], [4.023, 6.161, 23.698], [10.407, 9.702, 20.085], [6.828, 9.661, 23.75], [5.183, 7.878, 18.155], [2.593, 9.715, 19.826], [9.225, 4.416, 21.739], [3.976, 4.414, 21.742], [9.269, 6.16, 23.703], [10.323, 2.664, 20.172], [1.256, 7.905, 21.943], [6.338, 9.539, 18.153], [5.389, 9.661, 22.226], [6.427, 6.132, 18.392], [8.305, 7.891, 15.008], [6.505, 7.912, 21.933], [7.904, 1.491, 17.185], [2.917, 2.714, 16.05], [9.338, 9.349, 14.465], [4.035, 1.259, 16.309], [9.311, 7.787, 16.624], [3.008, 0.133, 12.616], [7.844, 2.546, 19.707], [6.131, 7.709, 15.119], [4.704, 0.464, 14.579], [10.3, 6.226, 16.475], [5.536, 2.659, 16.213], [2.643, 0.62, 17.578], [0.049, 2.539, 16.12], [0.069, 4.244, 18.18], [9.268, 4.313, 16.269], [9.608, 0.934, 16.397], [10.196, 9.499, 16.196], [8.832, 0.591, 14.69], [6.871, 1.349, 15.066], [4.316, 4.56, 16.1]]}, "structure_after_r2SCAN": {"cell_angstrom": [10.5, 10.5, 29.0], "elements": "O O O O O Si Si O O O O O O O Si O O Si O O O Si Si Si Si O O Si O O O Si O Si O O O O O O O Si O O O Si O Si O O Si Si O O Si O Si O O Si Si O O O Si O Si O O Si O Si O O O O Hf Hf O Hf Hf O O O O O O O O Hf O O Hf Hf O Hf O Hf Hf O O O Hf O Hf Hf O Hf O Hf O O O O Hf O Hf Hf O Hf O Hf O Hf O O O O O O O O O O O O O O O Hf Hf Hf O O O O Ga Ga Ga O O Gd O O O O O O Gd Ga O O Gd Gd", "tags": "00010000110000011110000101110100111110010010011010111110110100111001111021121221221111122221212221111121122211212212122211121112221211222121211211111111111111111111", "positions_angstrom": [[8.595, 2.858, 5.238], [7.49, 2.323, 7.548], [4.572, 2.184, 7.832], [5.026, 6.344, 11.588], [8.938, 7.068, 8.489], [7.246, 3.088, 6.139], [4.482, 1.883, 6.243], [7.182, 4.684, 6.421], [9.07, 3.965, 12.103], [5.031, 0.114, 9.17], [0.291, 10.341, 7.902], [3.583, 8.041, 5.786], [9.866, 8.601, 6.196], [5.073, 6.066, 6.35], [10.054, 2.414, 5.84], [0.858, 5.85, 9.428], [5.238, 8.624, 12.673], [5.268, 1.705, 9.247], [4.463, 2.548, 10.332], [5.875, 2.416, 5.559], [7.478, 7.368, 6.387], [3.532, 6.531, 6.39], [8.811, 2.454, 8.47], [4.805, 10.233, 12.834], [6.568, 6.095, 6.924], [8.836, 3.756, 9.416], [2.541, 0.155, 10.108], [5.118, 5.33, 12.858], [2.935, 6.519, 7.91], [4.136, 4.086, 12.453], [10.207, 0.818, 5.502], [3.209, 9.513, 6.373], [4.712, 5.906, 14.302], [9.802, 10.099, 11.738], [9.77, 9.016, 12.91], [0.632, 0.524, 11.913], [9.13, 1.173, 9.364], [2.65, 5.409, 5.576], [6.499, 6.269, 8.545], [6.774, 1.847, 9.951], [4.184, 0.282, 5.998], [2.167, 3.931, 6.117], [3.111, 4.719, 10.098], [8.343, 9.506, 8.015], [10.048, 2.59, 7.45], [7.651, 6.866, 9.55], [6.687, 4.909, 12.904], [9.527, 10.202, 8.912], [8.325, 5.937, 10.658], [0.786, 3.398, 5.414], [5.332, 7.866, 11.2], [2.17, 0.826, 11.542], [9.861, 9.39, 10.263], [4.131, 8.472, 10.298], [3.446, 3.494, 11.112], [2.064, 4.099, 7.751], [3.69, 9.753, 9.408], [2.264, 2.46, 11.537], [1.741, 9.798, 5.778], [9.31, 4.662, 10.662], [8.673, 8.107, 7.22], [3.147, 9.31, 7.976], [0.442, 4.993, 10.587], [5.747, 0.368, 11.698], [7.056, 1.282, 11.475], [3.262, 2.797, 5.712], [2.335, 5.307, 8.822], [6.788, 7.973, 10.434], [7.025, 2.382, 12.668], [7.804, 3.751, 13.126], [8.412, 0.459, 11.749], [0.245, 10.005, 6.312], [4.029, 2.694, 23.911], [5.125, 2.7, 20.289], [5.286, 0.948, 18.412], [1.587, 2.693, 23.972], [9.082, 1.038, 19.872], [2.737, 4.443, 23.546], [9.237, 7.942, 21.957], [1.222, 9.657, 18.771], [0.148, 6.192, 22.447], [9.278, 9.698, 23.908], [5.139, 6.216, 20.294], [2.589, 6.187, 20.067], [2.586, 4.816, 17.898], [5.134, 9.711, 20.281], [6.384, 9.658, 16.497], [9.277, 2.697, 23.91], [6.836, 2.695, 23.965], [2.736, 0.942, 23.545], [6.516, 0.945, 22.147], [7.904, 6.196, 20.054], [7.983, 4.444, 23.539], [3.741, 4.515, 19.867], [1.587, 9.691, 23.97], [0.15, 2.694, 22.442], [9.239, 0.951, 21.954], [1.637, 2.844, 17.84], [3.806, 0.983, 19.83], [7.919, 9.78, 19.786], [5.199, 4.484, 18.45], [7.84, 7.833, 18.078], [2.736, 7.941, 23.548], [8.19, 3.636, 14.659], [1.132, 6.232, 18.544], [5.398, 6.195, 22.437], [6.512, 4.445, 22.148], [7.983, 7.944, 23.54], [6.052, 6.175, 16.597], [6.394, 2.739, 18.49], [3.989, 0.945, 21.96], [10.379, 8.031, 18.482], [6.836, 6.195, 23.963], [4.029, 9.697, 23.917], [8.977, 7.947, 19.911], [3.988, 7.949, 21.96], [3.766, 7.948, 19.858], [7.986, 0.945, 23.537], [1.265, 0.944, 22.156], [0.152, 9.692, 22.441], [2.362, 7.974, 18.293], [9.134, 4.368, 19.864], [2.672, 2.794, 19.666], [5.399, 2.694, 22.438], [7.836, 4.467, 18.158], [10.409, 6.186, 20.252], [-0.177, 0.639, 18.342], [1.263, 4.445, 22.16], [1.589, 6.192, 23.978], [4.032, 6.195, 23.914], [10.425, 9.685, 20.382], [6.837, 9.695, 23.965], [5.238, 7.956, 18.45], [2.649, 9.726, 20.155], [9.234, 4.45, 21.955], [3.985, 4.448, 21.958], [9.278, 6.194, 23.919], [10.321, 2.649, 20.36], [1.264, 7.939, 22.159], [6.362, 9.654, 18.474], [5.398, 9.695, 22.442], [6.454, 6.208, 18.59], [8.282, 7.919, 15.168], [6.514, 7.946, 22.148], [7.869, 1.311, 17.671], [2.927, 2.727, 16.38], [9.292, 9.397, 14.594], [3.188, 0.704, 16.118], [9.338, 7.814, 16.797], [3.242, 0.125, 12.567], [7.846, 2.66, 19.947], [6.091, 7.838, 15.268], [5.264, 0.126, 14.288], [10.33, 6.246, 16.684], [5.912, 2.967, 16.491], [2.377, 0.788, 18.174], [0.062, 2.495, 16.51], [0.116, 4.335, 18.429], [9.28, 4.308, 16.428], [9.585, 0.89, 16.632], [10.212, 9.454, 16.256], [8.75, 0.635, 14.939], [6.7, 1.199, 15.482], [4.413, 4.542, 16.264]]}, "run_times": ["melt and quench of 2 cells with the learned potential PET-MAD, 64 runs (164 atoms): 2,057 to 6,006 s each on 4 vCPUs (AMD EPYC, Intel Xeon).", "r²SCAN relaxation in VASP, 128 runs (164 atoms): 803 to 10,857 s each on 16 vCPUs (AMD EPYC, Intel Xeon).", "HSE06 single point in VASP, 4 runs (164 atoms): 1,574 to 2,315 s each on 16 vCPUs (AMD EPYC, Intel Xeon)."]}